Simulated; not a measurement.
{"formula": "BaIrB", "space_group": "Cmce", "property": "electric field gradients and quadrupole couplings", "method": {"name": "r²SCAN", "program": "dft", "known_error": "These runs use's own PAW data, which differ from the ground state's."}, "notes": ["The gradients are for atoms at rest. Vzz is the tensor's principal value of largest size. A coupling is the size of eQVzz/h, for the isotope's tabulated quadrupole moment Q (Stone, IAEA, INDC(NDS)-0833, 2021).", "Spin–orbit coupling is left out, which can move the gradients at and beside Ir. In our tests it moved some heavy elements' by next to nothing, and Bi's in Bi₂Se₃ by over half."], "caution": "Some of these results are doubtful; see the notes after them.", "values": {"sites": {"Ba": {"Vzz_1e21_V_per_m2": -14.4, "asymmetry": 0.19, "isotope": "137Ba", "quadrupole_coupling_size_MHz": 81.9, "highest_NQR_line_MHz": 41.2}, "Ir": {"Vzz_1e21_V_per_m2": -53.8, "asymmetry": 0.23, "Vzz_axis": "towards a neighbouring B", "isotope": "191Ir", "quadrupole_coupling_size_MHz": 1062, "highest_NQR_line_MHz": 535}, "B": {"Vzz_1e21_V_per_m2": 1.89, "asymmetry": 0.94, "isotope": "11B", "quadrupole_coupling_size_MHz": 1.85, "highest_NQR_line_MHz": 1.05}}}, "structure": {"cell": {"a": 10.24, "b": 7.123, "c": 7.093}, "sites": [["Ba", "8d", 0.1865, 0, 0], ["Ir", "8f", 0, 0.1378, 0.3623], ["B", "8f", 0, 0.1548, 0.6557]], "relaxed_in": "r²SCAN", "starting_structure": "a guess, made by putting other elements into another crystal's structure, and relaxing or resizing it with learned potentials"}, "ground_state": {"method": "r²SCAN", "program": "dft", "energy_above_hull_meV_per_atom": 0, "magnetic_order": "none"}, "notes_on_the_results": {"notes": ["By Löwdin's projections in the DFT code, Ir's d orbitals hold 7.94 electrons, and dxy + dx²−y² − (dxz + dyz)/2 − dz² is +0.33, with z along the axis of Vzz. These counts move charge from anions to cations, so they compare only between sites with like neighbours, and to about 0.03 electron. A positive imbalance makes Vzz more positive, but uneven p orbitals, which aren't counted, often outweigh it.", "The gradient at Ir is less sure than the known error says.", "At Ba and B, a coarser mesh of k-points may change the gradient by up to a quarter, or by 0.04 × 10²¹ V/m² where it is small.", "Where the asymmetry is near 1, Vzz's sign and axis say little.", "The remaining notes are on the crystal's structure and ground state.", "Learned potentials relaxed some other structures of this formula and put them higher, and DFT didn't calculate them, so one may still be lower."]}, "run_times": {"this_property": ["r²SCAN single point with electric field gradients (12 atoms, 800 k-points): 1.9 min on 4 vCPUs (Intel Xeon).", "r²SCAN single point with electric field gradients on a coarser k-mesh as a check (12 atoms, 384 k-points): 51 s on 4 vCPUs (Intel Xeon).", "r²SCAN single point (12 atoms, 384 k-points): 12 s on 16 vCPUs (AMD EPYC).", "Together these used 14 vCPU-minutes."]}}